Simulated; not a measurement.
{"formula": "NbS4", "space_group": "C2/c", "property": "point defect", "of": {"defect": "O on S's site", "site": ["S", "8f", 0.2265, 0.3099, 0.7564]}, "method": {"name": "r²SCAN+rVV10 supercell at one k-point, searched from several starting structures in PBEsol, corrected for its size, and set against HSE06's band edges", "program": "VASP 6.6.1, with our DFT code for the band edges and the permittivity, and pydefect 0.10.1 for the correction", "known_error": "This sort of defect wasn't checked systematically, but donors' levels deeper than 0.1 eV were 0.4 eV from measured ones on average, and anion vacancies' 0.6 eV; formation energies were 0.5 eV off for Schottky and Frenkel pairs, nearly all in halides, and a like calculation of neutral oxygen vacancies was 0.8 eV off."}, "notes": ["Charges from +2 to −2 were calculated, in a supercell of 60 atoms whose images lie 10.5 Å apart. There, at one mean-value k-point, away from Γ, VASP relaxed 18 defect structures with PBEsol, and then, with r²SCAN+rVV10, the best at each charge that the defect held. A relaxation stops, often at its first step in the second functional, once it is predicted to gain under 4 meV more in the first or 8 meV in the second, and that gain is counted. One that runs out of steps may have up to 50 meV left. The size correction (after Kumagai and Oba) uses a static permittivity of 5.1 to 11.8 by axis. Of three sites it is on the one that is lowest at a charge of 0, by 0.14 and 0.40 eV in PBEsol. Its other charges were started only there, and on another site its levels may differ. Of the four sites that S has, only three were calculated.", "O₂ is taken as no richer than at 1000 K and 1 bar, and all else is at 0 K.", "An electron that might trap itself beside it wasn't sought. Only the nearest neighbours are listed, so longer bonds may be left out."], "caution": "Some of these results are doubtful; see the notes after them.", "structure": {"cell": {"a": 13.261, "b": 10.491, "c": 7.012, "beta": 112.78}, "sites": [["Nb", "8f", 0.133, 0.2516, 0.3828], ["S", "8f", 0.0114, 0.1539, 0.019], ["S", "8f", 0.03, 0.3488, 0.0361], ["S", "8f", 0.2265, 0.3099, 0.7564], ["S", "8f", 0.2474, 0.4407, 0.5558]], "relaxed_in": "r²SCAN+rVV10", "starting_structure": "a guess, made by putting other elements into another crystal's structure, and relaxing or resizing it with learned potentials"}, "values": {"host_band_gap_eV": 1.61, "stable_charges": [0], "further_charges_may_be_stable": true, "transition_levels": [], "formation_energy_with_fermi_level_at_valence_band_top_eV": {"0": 1.6}, "formation_energy_with_fermi_level_in_mid_gap_eV": 1.6, "growth_for_these_energies": {"favours_the_defect": "most", "chemical_potentials_from_elements_at_0_K_eV": {"O": -2.55, "S": 0.0}, "in_equilibrium_with": ["the phases into which the crystal would decompose, in its place", "elemental S", "solid NbS₃ from the Materials Project", "solid Nb₂O₅ from the Materials Project"]}}, "ground_state": {"method": "r²SCAN+rVV10", "program": "our DFT code", "energy_above_hull_meV_per_atom": 16, "magnetic_order": "none"}, "notes_on_the_results": {"notes": ["Aligned by the mean electrostatic potential, HSE06's valence-band top lies 0.29 eV below r²SCAN+rVV10's, and its conduction-band bottom 0.22 eV above r²SCAN+rVV10's, whose gap is 1.10 eV with the supercell's settings. Unless it is said below, a deep level stays put while those edges move, so its depth changes by that edge's shift.", "At a charge of 0, it has 1 S at 1.70 Å and 2 Nb at 2.20 Å, where S had 1 S at 2.06 Å and 2 Nb at 2.50 Å, and lies 0.4 Å off the site. At a charge of −2, it has 2 Nb at 2.02 Å, where S had 1 S at 2.06 Å and 2 Nb at 2.50 Å (of which 1 S is now 2.80 Å away), and lies 0.9 Å off the site, and one S atom has moved 1.3 Å towards the defect's site.", "These energies put the crystal 16 meV per atom above its competing phases of other formulas, which is within the functional's error, so it is taken as level with them, which narrows the chemical potentials' range or fixes them.", "The following capture's numbers are only for information, and aren't settled, since the energy of one of its two charges isn't. At a charge of −2 the defect can capture a hole from the valence-band top, which frees 1.15 eV. The atoms then move, by 1.9 amu^½ Å in mass-weighted distance, and give 0.27 eV to phonons, so the emission peaks at 0.87 eV. Of that relaxation, 0.04 eV is the correction for the cell's size, mostly for the ions' polarisation beyond it. The motion and its forces are only those within the cell. By the forces that set off that motion, the phonons' mean energy is 34 meV, and so the Huang–Rhys factor is 8.0. That makes the band 0.23 eV wide at half its height in the cold, and 0.30 eV at 300 K. The two states' parabolas cross 0.69 eV up, which is the classical barrier to capture without light. Any error in HSE06's gap passes into these energies. This capture is at the level (−1/−2), 1.15 eV above the valence-band top and 0.46 eV below the conduction-band bottom. That isn't among the levels above, since the state at a charge of −1 misses being stable by 0.00 eV where it comes nearest. In that state, with one unpaired electron and 70% of the atoms' spin on two Nb, it has 2 Nb at 1.99 to 2.01 Å, where S had 1 S at 2.06 Å and 2 Nb at 2.50 Å (of which 1 S is now 2.76 Å away), and lies 0.9 Å off the site, and one S atom has moved 1.2 Å towards the defect's site.", "At a charge of −2, but for the move of the conduction-band bottom to HSE06's, electrons are bound hardly more deeply than in the perfect crystal, if at all, and may lie on the host. So that charge isn't counted. Whether a charge more negative than 0 is stable isn't known, since that turns on an energy that this method can't give.", "These numbers aren't settled, and are only for information. With the Fermi level at the valence-band top, the formation energy came out at 2.75 eV at a charge of −1 and 3.90 eV at −2. Counted from the valence-band top, the runs put the level (0/−2) at 1.15 eV.", "The remaining notes are on the crystal's structure and ground state.", "Learned potentials relaxed some other structures of this formula and put them higher, and DFT didn't calculate them, so one may still be lower.", "At its size, the gap in r²SCAN+rVV10 is typically 20 to 40% too narrow, by our tests, and can be under half the real one."]}, "run_times": {"this_property": ["Our DFT code, r²SCAN single point (20 atoms, 24 k-points): 9 s on 4 vCPUs (AMD EPYC).", "Our DFT code, r²SCAN single point (20 atoms, 96 k-points): 10 s on 16 vCPUs (AMD EPYC).", "Our DFT code, r²SCAN single point with band energies, 2 runs (20 atoms, 24 k-points): 12 s (bands at 68 k-points) and 13 s (bands at 54 k-points) on 16 vCPUs (AMD EPYC).", "Our DFT code, r²SCAN single point with band energies, 2 runs (20 atoms): 16 s (24 k-points, bands at 15 k-points) and 16 s (45 k-points, bands at 4 k-points) on 4 vCPUs (AMD EPYC).", "Our DFT code, HSE06 single point with band energies (20 atoms, 36 k-points, bands at 5 k-points): 2.7 min on 32 vCPUs (AMD EPYC).", "Our DFT code, r²SCAN DFPT Γ-point phonons, permittivity and Born charges with their ground state (20 atoms, 60 k-points, further k-points of its own for the field's response): 2.2 min on 16 vCPUs (AMD EPYC).", "pydefect, finite-size charge corrections, 17 runs: 2 to 4 s each on 4 vCPUs, summing to 47 s.", "Its runs, timed or not, include those on the perfect crystal, and any on an element, but not those behind its hull of competing phases."]}}